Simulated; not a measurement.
{"formula": "Zr9Mo4O3", "space_group": "P6_3/mmc", "property": "vacancy", "of": {"defect": "O vacancy", "charge": 0}, "method": {"name": "r²SCAN supercell, relaxed in a fixed cell", "program": "dft", "known_error": "In 25 pure metals the vacancy's energy was 0.3 eV from the measured one on average and up to 1.1 eV off, and O's in twelve oxides 0.8 eV and up to 1.9; no alloy or metallic compound was checked, and of magnetic compounds only two oxides, whose O vacancies were 0.3 and 0.9 eV too high."}, "notes": ["It is in a supercell of 96 atoms that repeats every 12.1 Å.", "In the compound the chemical potential of O is at most its element's, and wherever it is lower, the vacancy costs less by as much."], "caution": "Some of these results are doubtful; see the notes after them.", "values": {"formation_energy_with_its_atom_put_in_its_element_eV": 6.27, "the_same_with_no_atom_moved_eV": 6.36, "element_as": "O₂ molecules", "change_of_net_moment_muB": 0.0}, "structure": {"cell": {"a": 8.654, "c": 8.493}, "sites": [["Zr", "6h", 0.4539, 0.9078, 0.25], ["Zr", "12k", 0.2052, 0.4104, 0.562], ["Mo", "2a", 0, 0, 0], ["Mo", "6h", 0.1077, 0.2154, 0.25], ["O", "6g", 0.5, 0, 0]], "relaxed_in": "r²SCAN", "starting_structure": "a calculated one from the Materials Cloud three-dimensional crystals database, as copied in the data set Massive Atomic Diversity"}, "ground_state": {"method": "r²SCAN", "program": "dft", "energy_above_hull_meV_per_atom": 0, "magnetic_order": "none"}, "notes_on_the_results": {"notes": ["Relaxing moves the nearest atoms: 6 Zr by 0.03 Å outwards on average.", "A learned potential (PET-OMat) finds the crystal itself ready to distort, which may be its own error, so DFT started from the undistorted crystal. Other minima weren't looked for, and one may be lower."]}, "run_times": {"this_property": ["The learned potential PET-OMat, relaxations of a supercell with a vacancy (95 atoms, 1 defect position): 80 s on 16 vCPUs (AMD EPYC).", "r²SCAN relaxation in a fixed cell, 2 runs (3×3×3 k-mesh): 2.8 min (95 atoms, 5 steps) and 2.9 min (96 atoms, 4 steps) on 16 vCPUs (AMD EPYC).", "r²SCAN single point, 5 runs: from 47 s (32 atoms, 324 k-points) to 5.6 min (95 atoms, 108 k-points) on 16 vCPUs (AMD EPYC), summing to 17 min.", "r²SCAN single point (32 atoms, 81 k-points): 44 s on 4 vCPUs (AMD EPYC).", "Together these used 6.4 vCPU-hours.", "Its runs, timed or not, include those on the perfect crystal, but not any shared ones behind its element's energy."]}}